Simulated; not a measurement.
{"formula": "Sr2RuO4", "space_group": "I4/mmm", "property": "relaxed structure and ground state", "method": {"name": "vdW-DF-cx", "program": "VASP 6.6.1", "in_general": "The crystal is relaxed with density functional theory in VASP, a plane-wave PAW code, using vdW-DF-cx, a nonlocal van der Waals functional, with spin. DFT starts from a learned potential's guess (PET-MAD or PET-OMat) where that lies near the starting structure, and from the starting structure too where the guess goes far. A few collinear magnetic orders are tried wherever a moment survives, and the relaxation keeps the starting symmetry unless such an order lowers it. All this is at 0 K, for perfectly ordered crystals, without zero-point energy, spin–orbit coupling or a Hubbard U. VASP gives the energies, forces and stresses, and our own optimiser moves the atoms and the cell, with the stress corrected for the finite cutoff.", "caveats": ["The ground state's runs didn't search the filling of the open d or f shell, so a state of lower energy, perhaps with a gap, may have been missed."]}, "values": {"volume_Å3_per_atom": 13.42, "density_g_per_cm3": 6.01, "formation_energy_eV_per_atom": -2.264, "band_gap_eV": 0.0, "magnetic_order": "ferromagnetic", "net_spin_moment_μB_per_formula_unit": 0.33, "largest_atomic_spin_moment_μB": 0.17}, "structure": {"cell": {"a": 3.842, "c": 12.734}, "sites": [["Sr", "4e", 0, 0, 0.3529], ["Ru", "2a", 0, 0, 0], ["O", "4c", 0, 0.5, 0], ["O", "4e", 0, 0, 0.1628]], "relaxed_in": "vdW-DF-cx", "starting_structure": "a measured one from the Crystallography Open Database", "before_relaxation": {"space_group": "I4/mmm", "cell": {"a": 3.871, "c": 12.702}, "sites": [["Sr", "4e", 0, 0, 0.3538], ["Ru", "2a", 0, 0, 0], ["O", "4c", 0, 0.5, 0], ["O", "4e", 0, 0, 0.163]]}}, "measured": ["Measured at an unlisted temperature: a = 3.871 Å and c = 12.702 Å (Miwa et al., Journal of the European Ceramic Society, 2007; COD 1542588). The relaxed volume is 1.2% smaller. In the measured cell, the relaxed fractional coordinates put every atom within 0.02 Å of its measured place."], "notes_on_the_results": {"notes": ["Relaxed Sr₂RuO₄: space group I4/mmm, 7 atoms in the primitive cell, 13.42 Å³ per atom, 6.01 g/cm³", "Neighbours: Sr has 9 O (1 at 2.42, 4 at 2.68 and 4 at 2.72 Å). Ru has 6 O (4 at 1.92 and 2 at 2.07 Å) [RuO₆ octahedron]. O1 has 2 Ru at 1.92 Å (180° apart) and 4 Sr at 2.68 Å. O2 has 1 Ru at 2.07 Å and 5 Sr (1 at 2.42 and 4 at 2.72 Å). The shortest Sr–Ru distance is 3.30 Å, Sr–Sr 3.75 Å and Ru–Ru 3.84 Å.", "Formation energy: −2.264 eV per atom, from fcc Sr (space group Fm-3m), hcp Ru (space group P6_3/mmc) and O₂ molecules.", "Magnetism: ferromagnetic, with a net moment of 0.33 μB per formula unit (μ₀M = 0.041 T). The pairs that O bridges at over 140° are Ru–O–Ru at 3.84 Å (180°). The moments within atomic spheres, whose radii are about 0.4 of each atom's shortest bond and so grow with it, are Ru 0.17, O1 0.04 μB.", "This is the lowest state found from five collinear starts. On the structure relaxed from parallel spins, rougher runs with fewer k-points give the states these energies in meV per Ru: parallel (0.1 μB on Ru), 0; no moments, +0.9. With each relaxed and with the full k-points, the best other state lies 5.4 meV per Ru higher.", "Band gap (vdW-DF-cx): none, so it is a metal. The density of states at the Fermi level, averaged over about 0.1 eV, is 0.48 per eV per atom. Its spin polarisation is 14%, in favour of the majority spin."]}, "run_times": {"this_calculation": ["VASP, vdW-DF-cx single point, 14 runs: from 27 s (7 atoms, 100 k-points, spin-polarised, light settings) to 3.6 min (14 atoms, 72 k-points, spin-polarised, light settings) on 16 vCPUs, summing to 16 min.", "The learned potential PET-OMat, finite-difference Hessian to precondition DFT's relaxation, 4 runs (7 atoms): 10 to 11 s each on 4 vCPUs (AMD EPYC), summing to 41 s.", "VASP, vdW-DF-cx relaxation, 4 runs (7 atoms, 3 steps): from 1.8 min (512 k-points) to 3.0 min (243 k-points, spin-polarised) on 16 vCPUs, summing to 11 min.", "VASP, vdW-DF-cx single point with band energies (7 atoms, 512 k-points, bands at 127 k-points, spin-polarised): 2.1 min on 16 vCPUs (Intel Xeon).", "Together these used 7.6 vCPU-hours."]}}